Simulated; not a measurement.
{"formula": "Na4TcO5", "space_group": "P-1", "property": "band gap", "method": {"name": "HSE06, without phonons or spin–orbit coupling", "program": "our DFT code", "known_error": "In our one test on a magnet of a 4d or 5d metal HSE06's gap was about 2 eV wider than the measured one, and in 44 magnetic insulators of 3d metals it missed by 0.7 eV on average."}, "notes": ["Whether the gap is direct is judged in the zone of the magnetic cell, which is twice as large as the crystal's primitive cell and folds its bands.", "An atomic sphere holds only a third to three quarters of a 4d or 5d ion's spin.", "The remaining notes are on the crystal's structure and ground state.", "r²SCAN can choose the wrong magnetic order, or give one to a crystal that really has none."], "caution": "Some of these results are doubtful; see the notes after them.", "values": {"band_gap_eV": 1.88, "gap_type": "direct", "least_direct_gap_eV": 1.88, "sizes_of_the_largest_moments_within_atomic_spheres_μB": {"Tc": 0.51, "O": 0.11}}, "structure": {"cell": {"a": 5.584, "b": 5.612, "c": 8.432, "alpha": 101.84, "beta": 109.07, "gamma": 101.41}, "sites": [["Na", "1a", 0, 0, 0], ["Na", "1g", 0, 0.5, 0.5], ["Na", "2i", 0.2008, 0.0012, 0.401], ["Na", "2i", 0.2065, 0.4843, 0.9052], ["Na", "2i", 0.3891, 0.4961, 0.2959], ["Tc", "2i", 0.3977, 0.9957, 0.7949], ["O", "2i", 0.0761, 0.7825, 0.7651], ["O", "2i", 0.2362, 0.2086, 0.678], ["O", "2i", 0.2677, 0.7923, 0.1528], ["O", "2i", 0.4019, 0.7783, 0.5914], ["O", "2i", 0.4164, 0.1977, 0.0377]], "relaxed_in": "r²SCAN", "starting_structure": "a guess, made by putting other elements into another crystal's structure, and relaxing or resizing it with learned potentials"}, "ground_state": {"method": "r²SCAN", "program": "our DFT code", "energy_above_hull_meV_per_atom": 0, "band_gap_eV": 0.5, "magnetic_order": "antiferromagnetic", "kind_of_order_is_decided_in_this_method": false}, "notes_on_the_results": {"notes": ["HSE06 can hold up moments and open a false gap in a compound of a 4d or 5d metal that is really a metal, as many ruthenates and molybdates are.", "The remaining notes are on the crystal's structure and ground state.", "An estimate puts this formula's other structure higher. It rests on a stored DFT result in VASP's r²SCAN, shifted by a fit to the scale of our DFT code's r²SCAN. Only the shift depends on a structure that a learned potential relaxed."]}, "run_times": {"this_property": ["Our DFT code, HSE06 single point with band energies (40 atoms, 16 k-points, bands at 8 k-points, spin-polarised): 2.7 min on 16 vCPUs (Intel Xeon)."]}}